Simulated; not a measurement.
{"film": "amorphous Ge₂As₃Se₅", "guest": "Sn", "method": "Plane-wave PAW DFT in our DFT code, at Γ, in fixed periodic cells with one added atom of the guest. Many starts were proposed by a learned potential, and r²SCAN found every structure here, with a cutoff of 330 eV, coarse grids and a held total spin. Energies are single points at those structures, with a free spin and the program's search for lower electronic states, in r²SCAN, r²SCAN+rVV10 and PBEsol at 570 eV, and in HSE06 and DD-PBE0 at 510 eV. (The cutoffs are smooth, and the program's warnings quote their upper ends, 10% higher.) Another method may prefer another site, spin or path than r²SCAN's. DD-PBE0 is PBE0 with 1/ε∞ of exact exchange, here 0.14. A full shell with a wide gap was tested for a magnetic state only in r²SCAN. There is no spin–orbit coupling, and no thermal or zero-point term. A cell's highest filled and lowest empty Kohn–Sham levels are given where they lie at the guest, shifted for its images, which can put them outside the gap.", "cells": "The film is modelled by 6 periodic cells, with no surface, which were chosen from 10 for a low energy and a wide gap. First a learned NEP potential quenched them from the melt at a median rate of about 0.5 K/ps under 0.3 GPa, and the learned PET-MAD-S 1.6 annealed those. r²SCAN, in an earlier build of our DFT code, then aged each by keeping whichever of over 100 local disturbances lowered it, and r²SCAN+rVV10 relaxed it to zero stress. This record uses 2 of them.", "check_against_measurements": "We found no measured energy of solution or charge level to check these against. In As₂Se₃, cells with Cu, Ag or Au are stablest at −1 at mid-gap, while tracers of all three drift as about +1 in the real glass. In HSE06, +1 lies under 0.1 eV higher (4% of the gap or less). The guest's Bader charge is nearly the same at both, so the glass holds the two further electrons. Ten ions' bonds in silica, two silicate glasses and As₂Se₃ were a mean of 3.7% from those in X-ray absorption, and mostly too long, which missed our mark of 3%. The measured ions have compensating charges nearby, which these lack, and six are in a glass of another composition.", "known_errors": "Cells scatter by a median 0.14 eV, and in 10 trials another seed's first search moved the stablest energy by a mean of 0.15 eV (each about 6% of a typical one), and at worst by 0.65 eV. In cells four times as large, 9 energies at charge +1 moved by a mean of 0.02 eV (about 1%), 16 at +2 by 0.10 eV (2%), and 10 at higher charges by 0.25 eV (5%), and at worst by 0.53 eV. About a tenth of charged sites have a potential that is centred away from the guest, and can be further off. VASP's r²SCAN, at the same structures, differed from 21 energies of solution by a mean of 0.04 eV (1.5%). A search twice as hard found a site over 0.1 eV lower for 16 of 81 charges, and ended that much higher for 3. Real films have rarer and deeper sites, and other defects, than a few small cells do, and their density may differ.", "film_alone": {"atoms_in_a_cell": {"As": 30, "Ge": 20, "Se": 50}, "density_g_per_cm3": 4.48, "r²SCAN_permittivity_at_Γ_as_a_median_of_three_cells": {"static": 9.21, "optical": 6.99}, "gap_at_Γ_eV": {"r²SCAN": 1.32, "r²SCAN+rVV10": 1.31, "PBEsol": 1.06, "HSE06": 1.78, "DD-PBE0": 1.85}, "flaws_summed_over_these_cells": {"As with 4 bonds": 1, "Ge with 3 bonds": 2, "Ge with 2 bonds": 2, "Se with 3 bonds": 3, "Se with 1 bonds": 2}}, "definitions": "An energy of solution is that of moving one atom from its own crystal (white (β) Sn, relaxed in each semilocal method on a dense mesh), or from the vacuum, to the lowest site found in a cell. Any electrons go to or from the middle of that method's gap. A real contact sets another Fermi level, and each eV higher adds the charge × 1 eV, so a negative energy needn't mean that the metal dissolves. A charge is the whole cell's, and needn't be the guest's oxidation state. Its images are corrected by Kumagai and Oba's scheme. Charges from 0 to +4 were tried. A learned potential relaxed over 100 starts in a cell, in its voids and its bonds, and at each charge r²SCAN relaxed the lowest few and some others. The guest replaces no atom, so a slow reaction with the film could end lower. A charge has values only if r²SCAN leaves no loose electron, hole or spin in the film in at least half of the cells, though the film's own bonds may take up or give a pair of electrons. A level under 0 or over the gap lies in a band. Two of the film's atoms count as bonded up to 0.33 Å over their covalent radii's sum, unless both are Si, Ge, B or P and they share two or more N, O or C neighbours. A bond is listed as broken or made only if their distance also changes by over 0.5 Å, and a metal's contacts with metals, Si or Ge aren't listed.", "stablest_charge_at_mid-gap": {"r²SCAN": "0", "r²SCAN+rVV10": "0", "PBEsol": "0", "HSE06": "0", "DD-PBE0": "0"}, "its_mean_energy_of_solution_eV": {"from_its_crystal": {"r²SCAN": -0.3, "r²SCAN+rVV10": -0.45, "PBEsol": -0.48}, "from_the_free_atom": {"r²SCAN": -3.43, "r²SCAN+rVV10": -3.84, "PBEsol": -4.05, "HSE06": -3.25, "DD-PBE0": -3.3}}, "references'_moments_μB": {"the_free_atom": 2.0}, "mean_charge_levels_over_the_valence_edge_eV": {"r²SCAN": {"+4/+2": -0.47, "+2/0": 0.24}, "r²SCAN+rVV10": {"+4/+2": -0.48, "+2/0": 0.23}, "PBEsol": {"+4/+2": -0.49, "+2/0": 0.18}, "HSE06": {"+4/+2": -0.25, "+2/0": 0.53}, "DD-PBE0": {"+4/+2": -0.2, "+2/0": 0.55}}, "methods_agree_on": {"the_stablest_charge": true, "the_sign_from_its_crystal": true, "the_sign_from_the_free_atom": true}, "by_charge": {"0": {"mean_from_its_crystal_eV": {"r²SCAN": -0.3, "r²SCAN+rVV10": -0.45, "PBEsol": -0.48}, "mean_from_the_free_atom_eV": {"r²SCAN": -3.43, "r²SCAN+rVV10": -3.84, "PBEsol": -4.05, "HSE06": -3.25, "DD-PBE0": -3.3}, "r²SCAN_lowest_sites": {"cell 1": {"from_its_crystal_eV": -0.2, "film's_bonds_changed": {"broken": {"As–Se": 1, "As–As": 1, "Ge–Se": 1}, "made": {"As–Se": 1, "Ge–Se": 1}}, "neighbours_Å": "Se 2.75, As 2.81, Se 3.00, As 3.13, Se 3.17", "guest's_Bader_charge_e": 0.86, "cell's_moment_μB": 0, "atoms_within_3.6_Å_of_the_guest_xyz": "Se -2.73 0.16 -0.29; As -0.40 1.47 2.36; Se 1.71 -1.44 2.00; As 1.16 2.57 -1.35; Se -1.12 -2.96 0.14; Se -0.35 -0.77 -3.25"}, "cell 2": {"from_its_crystal_eV": -0.41, "film's_bonds_changed": {"broken": {"Se–Se": 1}}, "neighbours_Å": "Se 2.69, Se 2.75, Se 3.02", "guest's_Bader_charge_e": 0.94, "cell's_moment_μB": 0, "atoms_within_3.6_Å_of_the_guest_xyz": "Se 0.42 0.55 -2.60; Se 1.63 -2.20 -0.22; Se -2.47 -1.43 -1.00; Ge 2.96 -0.93 1.19; Se 3.03 1.40 0.54; As -1.95 0.13 -2.86"}}}, "+2": {"mean_from_its_crystal_eV": {"r²SCAN": 0.53, "r²SCAN+rVV10": 0.4, "PBEsol": 0.22}, "mean_from_the_free_atom_eV": {"r²SCAN": -2.6, "r²SCAN+rVV10": -2.98, "PBEsol": -3.35, "HSE06": -2.53, "DD-PBE0": -2.56}, "r²SCAN_lowest_sites": {"cell 1": {"from_its_crystal_eV": 0.28, "charge_correction_in_that_eV": 0.53, "film's_bonds_changed": "none", "neighbours_Å": "Se 2.73, Se 2.88, Se 2.89, Se 3.02", "guest's_Bader_charge_e": 0.94, "cell's_moment_μB": 0, "atoms_within_3.6_Å_of_the_guest_xyz": "Se 0.70 2.46 0.97; Se 1.86 0.90 -2.01; Se -1.61 1.05 -2.16; Se 2.18 -1.49 1.47; Ge -2.06 0.42 2.48; Se -2.95 -1.91 -0.50"}, "cell 2": {"from_its_crystal_eV": 0.79, "charge_correction_in_that_eV": 0.5, "film's_bonds_changed": {"broken": {"As–As": 1, "Ge–Se": 3}, "made": {"As–Se": 1, "As–Ge": 1, "Ge–Se": 2}}, "neighbours_Å": "Se 2.67, Se 2.89, Se 3.12", "guest's_Bader_charge_e": 0.9, "cell's_moment_μB": 0, "atoms_within_3.6_Å_of_the_guest_xyz": "Se -0.45 2.40 1.08; Se -2.72 -0.66 0.72; Se -0.23 1.61 -2.66; As -0.37 -2.28 -2.22; As -0.28 -1.68 2.72; Se 2.82 1.49 -0.71; Ge -0.49 3.39 -1.02"}}}, "+4": {"mean_from_its_crystal_eV": {"r²SCAN": 2.79, "r²SCAN+rVV10": 2.66, "PBEsol": 2.26}, "mean_from_the_free_atom_eV": {"r²SCAN": -0.34, "r²SCAN+rVV10": -0.73, "PBEsol": -1.31, "HSE06": -0.24, "DD-PBE0": -0.31}, "r²SCAN_lowest_sites": {"cell 1": {"from_its_crystal_eV": 2.5, "charge_correction_in_that_eV": 1.63, "film's_bonds_changed": {"made": {"As–Se": 1}}, "neighbours_Å": "Se 2.73, Se 2.88, Se 2.88, Se 3.08", "guest's_Bader_charge_e": 0.95, "cell's_moment_μB": 0, "atoms_within_3.6_Å_of_the_guest_xyz": "Se 0.66 2.47 0.93; Se -1.61 1.01 -2.16; Se 1.82 0.89 -2.05; Se 2.28 -1.41 1.53; Ge -2.08 0.49 2.41; Se -3.00 -1.91 -0.51"}, "cell 2": {"from_its_crystal_eV": 3.08, "charge_correction_in_that_eV": 1.89, "film's_bonds_changed": {"broken": {"As–Se": 2}, "made": {"As–Se": 1, "Ge–Se": 1}}, "neighbours_Å": "Se 2.81, Se 2.86, Se 2.97, Se 3.16", "guest's_Bader_charge_e": 0.98, "cell's_moment_μB": 0, "atoms_within_3.6_Å_of_the_guest_xyz": "Se -2.57 -0.10 1.13; Se -1.25 -1.78 -1.86; Se 0.05 -2.13 2.07; Se -1.61 2.05 -1.78; Se 1.16 1.88 2.69"}}}}, "charges_with_no_value": {"+1": "In r²SCAN much of the spin lies in the film, away from the guest, in most or all of the cells.", "+3": "In r²SCAN a hole lies in the film, or in a new bond between its anions, in most or all of the cells."}, "doubts": ["Some of these results are doubtful; see the notes after them."], "notes_on_the_results": {"doubts": ["No lower charge than the stablest was tried.", "At charge 0 in cell 1, the guest binds to or undoes a flaw of the cell's own (As with 4 bonds, Ge with 2 bonds, Se with 1 bonds), which may hold some of the charge, and may be rarer in a real film.", "At charge 0 in cell 1, the film ends 0.21 eV lower in r²SCAN once the guest is taken out again, and that gain isn't counted.", "At charge +2 in cell 1, the guest binds to or undoes a flaw of the cell's own (Se with 1 bonds), which may hold some of the charge, and may be rarer in a real film.", "At charge +2 in cell 2, the guest binds to or undoes a flaw of the cell's own (Se with 1 bonds, Se with 3 bonds), which may hold some of the charge, and may be rarer in a real film.", "At charge +4 in cell 1, in r²SCAN, r²SCAN+rVV10, PBEsol, HSE06 and DD-PBE0, a hole lies in the film, or in a new bond between its anions.", "At charge +4 in cell 1, the guest binds to or undoes a flaw of the cell's own (Se with 1 bonds), which may hold some of the charge, and may be rarer in a real film.", "At charge +4 in cell 2, the guest binds to or undoes a flaw of the cell's own (Ge with 3 bonds, Se with 1 bonds, Se with 3 bonds), which may hold some of the charge, and may be rarer in a real film.", "At charge +4 in cell 2, the film ends 0.20 eV lower in r²SCAN once the guest is taken out again, and that gain isn't counted."]}, "run_times": ["the guest's starting places, by geometry alone, 2 runs: 8 to 9 s each on 4 vCPUs (AMD EPYC 9755).", "relaxations with a learned potential, and not DFT, 20 runs (101 atoms): 2 to 17 s each on one shared H100.", "relaxations at each charge, in r²SCAN at the searches' cutoff, in our DFT code, 2 runs (101 atoms): 172 to 175 s each on one H100.", "single points in r²SCAN, then r²SCAN+rVV10, then PBEsol, with the search for lower states, in our DFT code, 8 runs (100 to 101 atoms): 223 to 940 s each on 8 vCPUs (AMD EPYC, AMD EPYC 9755, Intel Xeon).", "single points in HSE06, then DD-PBE0, with the search for lower states, in our DFT code, 2 runs (100 atoms): 1,172 to 3,849 s each on 16 vCPUs (AMD EPYC, Intel Xeon).", "single points in HSE06, then DD-PBE0, with the search for lower states, in our DFT code, 6 runs (101 atoms): 46 to 66 s each on one H100.", "relaxations of the film with the guest taken out, in r²SCAN at the searches' cutoff, in our DFT code, 2 runs (100 atoms): 694 to 1,036 s each on 4 vCPUs (AMD EPYC 9755).", "single points in r²SCAN, with the search for lower states, in our DFT code, 2 runs (100 atoms): 212 to 483 s each on 8 vCPUs (AMD EPYC 9755).", "the free atom in r²SCAN, in our DFT code (1 atoms): 185 s on 8 vCPUs (AMD EPYC).", "the free atom in r²SCAN+rVV10, in our DFT code (1 atoms): 380 s on 8 vCPUs (AMD EPYC).", "the free atom in PBEsol, in our DFT code (1 atoms): 100 s on 8 vCPUs (AMD EPYC).", "the free atom in HSE06, in our DFT code (1 atoms): 107 s on 8 vCPUs (AMD EPYC).", "the free atom in DD-PBE0, in our DFT code (1 atoms): 83 s on 8 vCPUs (AMD EPYC 9755).", "the guest's own crystal, relaxed in r²SCAN, in our DFT code (4 atoms): 27 s on 8 vCPUs (AMD EPYC).", "the guest's own crystal, relaxed in r²SCAN+rVV10, in our DFT code (4 atoms): 42 s on 8 vCPUs (AMD EPYC).", "the guest's own crystal, relaxed in PBEsol, in our DFT code (4 atoms): 17 s on 8 vCPUs (AMD EPYC)."]}